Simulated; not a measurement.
{"formula": "Sr2TiNbO6", "space_group": "P4/mmm", "property": "Bader charges", "method": {"name": "r²SCAN+U (U = 1.4 eV on Ti), with Bader's analysis of the density", "program": "our DFT code", "known_error": "In our tests on over 100 crystals, our DFT code's and VASP's mean charges of an element differed by 0.01 e in the median, and by about 0.3 e at most, in perchlorates, where our DFT code's match a calculation with all the electrons."}, "notes": ["A Bader charge is not an oxidation state: in a salt it's usually smaller, and in an alloy it also counts how the atoms share the space.", "Our own script averages the atoms' charges, and gives any maximum of the density on a bond between two like atoms of a non-metal or metalloid to those atoms.", "Electrons between the atoms, as in an electride, count as an atom's unless the density has a maximum there.", "The remaining notes are on the crystal's structure and ground state.", "r²SCAN+U can choose the wrong magnetic order, or give one to a crystal that really has none."], "caution": "The crystal's structure or ground state is in some doubt; see the notes after the results.", "values": {"mean_charges_e": {"Sr": 1.63, "Ti": 2.26, "Nb": 2.64, "O": -1.36}, "mean_basin_volumes_Å3": {"Sr": 16.1, "Ti": 7.0, "Nb": 9.2, "O": 12.9}}, "structure": {"cell": {"a": 3.98, "c": 7.952}, "sites": [["Sr", "2g", 0, 0, 0.2347], ["Ti", "1c", 0.5, 0.5, 0], ["Nb", "1d", 0.5, 0.5, 0.5], ["O", "2e", 0, 0.5, 0.5], ["O", "2f", 0, 0.5, 0], ["O", "2h", 0.5, 0.5, 0.2481]], "relaxed_in": "r²SCAN+U (U = 1.4 eV on Ti)", "starting_structure": "a calculated one from the Alexandria database"}, "ground_state": {"method": "r²SCAN+U", "program": "our DFT code", "energy_above_hull_meV_per_atom": 5, "magnetic_order": "ferromagnetic", "kind_of_order_is_decided_in_this_method": false}, "notes_on_the_results": {"notes": ["The remaining notes are on the crystal's structure and ground state.", "The crystal lies 5 meV per atom above another structure of this formula, one from Alexandria in space group C2/m.", "The magnetic order is undecided, since the lowest states are too close to rank with confidence.", "The crystal comes out as a metal with its U, which suits insulators: a U favours moments, and an order of charges or orbitals that would open a gap can be missed."]}, "run_times": {"this_property": ["Our DFT code, r²SCAN+U single point with Bader charges (10 atoms, 810 k-points, spin-polarised): 15 s on 16 vCPUs (AMD EPYC)."]}}